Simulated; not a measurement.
{"formula": "Cs2PoOF4", "space_group": "Cmcm", "property": "electric field gradients and quadrupole couplings", "method": {"name": "r²SCAN", "program": "dft", "known_error": "In our tests on 74 crystals, 83 quadrupole couplings of various elements lay typically 10% from the measured ones, and within 25% four times in five, though small ones can be far off."}, "notes": ["The gradients are for atoms at rest. Vzz is the tensor's principal value of largest size. A coupling is the size of eQVzz/h, for the isotope's tabulated quadrupole moment Q (Stone, IAEA, INDC(NDS)-0833, 2021). A site's number counts its element's sites in the structure's order.", "Spin–orbit coupling is left out, which can move the gradients at and beside Po. In our tests it moved some heavy elements' by next to nothing, and Bi's in Bi₂Se₃ by over half.", "We haven't compared a gradient at Po with measurement, so the known error doesn't cover it.", "The remaining notes are on the crystal's structure and ground state.", "Nearly all the compounds of Po from which the hull is built are copies of like elements' compounds, so a missing competing phase is likelier than usual.", "Without spin–orbit coupling, the gap in r²SCAN of a compound of Pb, Bi or Po can be far wider than the real one, as it is in PbTe and Bi₂Te₃.", "With spin–orbit coupling a gap in r²SCAN is usually too narrow, so it needn't be nearer the real one than the gap without."], "structure": {"cell": {"a": 6.885, "b": 14.626, "c": 7.241}, "sites": [["Cs", "4c", 0, 0.0588, 0.25], ["Cs", "4c", 0, 0.7447, 0.25], ["Po", "4c", 0, 0.3919, 0.25], ["O", "4c", 0, 0.2623, 0.25], ["F", "16h", 0.2265, 0.3922, 0.0419]], "relaxed_in": "r²SCAN", "starting_structure": "a guess, made by putting other elements into another crystal's structure, with its cell estimated from like compounds, by learned potentials and a fit to DFT's volumes"}, "values": {"sites": {"Cs1": {"Vzz_1e21_V_per_m2": -2.32, "asymmetry": 0.28, "isotope": "133Cs", "quadrupole_coupling_size_MHz": 0.192, "highest_NQR_line_MHz": 0.041}, "Cs2": {"Vzz_1e21_V_per_m2": 4.71, "asymmetry": 0.32, "isotope": "133Cs", "quadrupole_coupling_size_MHz": 0.391, "highest_NQR_line_MHz": 0.083}, "Po": {"Vzz_1e21_V_per_m2": -159, "asymmetry": 0.01}, "O": {"Vzz_1e21_V_per_m2": 13.1, "asymmetry": 0.04, "Vzz_axis": "along b (towards a neighbouring Po)", "isotope": "17O", "quadrupole_coupling_size_MHz": 8.09, "highest_NQR_line_MHz": 2.42}, "F": {"Vzz_1e21_V_per_m2": 7.08, "asymmetry": 0.31}}}, "ground_state": {"method": "r²SCAN", "program": "dft", "energy_above_hull_meV_per_atom": 9, "magnetic_order": "none"}, "notes_on_the_results": {"notes": ["By Löwdin's projections, O's p orbital along the axis of Vzz holds 1.40 electrons, and the two across it 1.77 each on average. These counts move charge from anions to cations, so they compare only between sites with like neighbours, and to about 0.03 electron. In our tests such counts followed large changes of a gradient, but not always those of about 10%."]}, "run_times": {"this_property": ["r²SCAN single point with electric field gradients (16 atoms, 120 k-points): 41 s on 4 vCPUs (Intel Xeon).", "r²SCAN single point (16 atoms, 120 k-points): 59 s on 4 vCPUs (Intel Xeon).", "Together these used 6.7 vCPU-minutes."]}}